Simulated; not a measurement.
{"formula": "K3H2I3", "space_group": "C2/m", "property": "spin–orbit splittings at the band edges", "method": {"name": "r²SCAN with spin–orbit coupling", "program": "dft", "known_error": "In our tests on 11 semiconductors with no atom heavier than tellurium, r²SCAN's split-off energies were typically 5% under the measured ones (in Carrier and Wei, arXiv:cond-mat/0403409), while its gaps are usually too narrow, and its spin splittings have had only one test against measurement (Sakano et al., arXiv:1205.3005)."}, "notes": ["The bands, and so the gap, were made self-consistent with spin–orbit coupling, with no atom moved.", "The crystal has an inversion, which with time reversal keeps every level twofold, so no band's spins are split.", "Coordinates of k are in the reciprocal axes of the conventional cell.", "The remaining notes are on the crystal's structure and ground state.", "The gap in r²SCAN+rVV10 is typically 20 to 30% too narrow, by our tests.", "With spin–orbit coupling a gap in r²SCAN+rVV10 is usually too narrow, so it needn't be nearer the real one than the gap without."], "values": {"r²SCAN_gap_without_the_coupling_eV": 4.93, "r²SCAN_gap_with_the_coupling_eV": 4.64, "valence_top_at": "zone-boundary point k = (0, 0, 0.5)", "conduction_bottom_at": "Γ", "valence_spin_splitting_meV": 0, "valence_spin_splitting_coefficient_α_eV_Å": 0, "conduction_spin_splitting_meV": 0, "conduction_spin_splitting_coefficient_α_eV_Å": 0}, "structure": {"cell": {"a": 6.993, "b": 6.95, "c": 12.309, "beta": 100.87}, "sites": [["K", "2a", 0, 0, 0], ["K", "4i", 0.4021, 0, 0.713], ["H", "4i", 0.4491, 0, 0.4834], ["I", "2b", 0, 0.5, 0], ["I", "4i", 0.0952, 0, 0.2921]], "relaxed_in": "r²SCAN+rVV10", "starting_structure": "a calculated one from the Alexandria database"}, "ground_state": {"method": "r²SCAN+rVV10", "program": "dft", "energy_above_hull_meV_per_atom": 38, "magnetic_order": "none"}, "notes_on_the_results": {"notes": ["Without the coupling, neither edge is a threefold level that lies clear of the other bands, so no split-off energy is given.", "The remaining notes are on the crystal's structure and ground state.", "The crystal's relaxation began in space group P-1 with 8 atoms in the primitive cell, and ended within 0.03 Å of the higher symmetry of space group C2/m."]}, "run_times": {"this_property": ["r²SCAN single point (8 atoms, 36 k-points): 11 s on 4 vCPUs (Intel Xeon).", "r²SCAN single point (8 atoms, 160 k-points): 5 s on 16 vCPUs (AMD EPYC).", "r²SCAN single point with band energies (8 atoms, 36 k-points, bands at 154 k-points): 14 s on 16 vCPUs (Intel Xeon).", "r²SCAN single point with band energies (8 atoms, 36 k-points, bands at 29 k-points): 11 s on 4 vCPUs (Intel Xeon).", "r²SCAN+SOC single point with band energies (8 atoms, 36 k-points, with a search for the band edges over many further k-points): 18 s on 16 vCPUs (Intel Xeon).", "Together these used 11 vCPU-minutes."]}}